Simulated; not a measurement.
{"formula": "C8H12CdN6O4S2", "space_group": "P2_1/c", "property": "effective masses", "method": {"name": "r²SCAN+rVV10 without spin–orbit coupling or phonons, as the bare bands' conductivity masses, averaged over each edge's carriers at 300 K", "program": "The DFT code and BoltzTraP2 26.3.1"}, "notes": ["A carrier's mass is the harmonic mean over directions.", "The distance to the next band is the least at one k-point, among the states within 0.1 eV of the edge.", "A density-of-states mass gives the effective density of states at 300 K, and can lie under the conductivity mass where a band isn't parabolic.", "Values are capped at 50 mₑ. A heavier mass is only rough, and the interpolation's noise can make it far too light.", "Coordinates of k are in the reciprocal axes of the conventional cell.", "The remaining notes are on the crystal's structure and ground state.", "The gap in r²SCAN+rVV10 is typically 20 to 30% too narrow, by our tests."], "caution": "Some of these results are doubtful; see the notes after them.", "values": {"electron_mass_mₑ": 3.8, "electron_masses_by_direction_mₑ": {"along a": 2.2, "normal to the ab plane": 5.8, "along b": 6.4}, "electron_density_of_states_mass_mₑ": 3.4, "effective_density_of_conduction_states_at_300_K_per_cm3": 1.5e+20, "conduction_bottom_at": "zone-boundary point k = (0.5, 0, 0)", "distance_to_the_next_conduction_band_eV": 0.0, "hole_mass_mₑ": 5.1, "hole_masses_by_direction_mₑ": {"along a": 3.2, "along b": 3.7, "normal to the ab plane": "over 50"}, "hole_density_of_states_mass_mₑ": 5.8, "effective_density_of_valence_states_at_300_K_per_cm3": 3.5e+20, "valence_top_at": "zone-boundary point k = (0.5, 0, 0)", "distance_to_the_next_valence_band_eV": 0.0}, "structure": {"cell": {"a": 8.294, "b": 6.966, "c": 13.965, "beta": 109.06}, "sites": [["Cd", "2a", 0, 0, 0], ["C", "4e", 0.3649, 0.21, 0.9895], ["C", "4e", 0.374, 0.6663, 0.9002], ["C", "4e", 0.3889, 0.7369, 0.5721], ["C", "4e", 0.465, 0.7424, 0.9951], ["O", "4e", 0.0621, 0.0945, 0.1709], ["O", "4e", 0.1708, 0.0531, 0.7433], ["N", "4e", 0.223, 0.1724, 0.9763], ["N", "4e", 0.3077, 0.6047, 0.8197], ["N", "4e", 0.4773, 0.6617, 0.6608], ["H", "4e", 0.0889, 0.2309, 0.1897], ["H", "4e", 0.0997, -0.0079, 0.7786], ["H", "4e", 0.155, 0.022, 0.2192], ["H", "4e", 0.1727, 0.537, 0.1898], ["H", "4e", 0.4195, 0.6491, 0.7143], ["H", "4e", 0.3971, 0.1219, 0.8199], ["S", "4e", 0.1823, 0.6844, 0.0488]], "relaxed_in": "r²SCAN+rVV10", "starting_structure": "a measured one from the Crystallography Open Database"}, "ground_state": {"method": "r²SCAN+rVV10", "program": "dft", "energy_above_hull_meV_per_atom": 216, "magnetic_order": "none"}, "notes_on_the_results": {"notes": ["Holes, whose edge lies at the zone-boundary point k = (0.5, 0, 0): 3.24 mₑ along a, 3.72 along b and 140 normal to the ab plane, with a harmonic mean of 5.13. Their density-of-states mass, with all bands and valleys, is 5.80 mₑ. At the edge's own wavevector, the next band lies 0.02 eV lower. Among the states within 0.1 eV of the edge, that vertical distance falls to zero."], "on_the_method": {"known_error": "We have no test on bands as narrow as its electrons' and holes', whose masses depend strongly on the functional, and whose real carriers often hop as small polarons."}}, "run_times": {"this_property": ["r²SCAN+rVV10 single point with band energies, 5 runs (66 atoms, 12 k-points): from 17 s (bands at 26 k-points) to 1.7 min (bands at 320 k-points) on 16 vCPUs (AMD EPYC), summing to 5.2 min.", "BoltzTraP2, band interpolation and Boltzmann transport (66 atoms, 12 bands, 411 irreducible k-points): 5 s on 4 vCPUs (AMD EPYC).", "Together these used 84 vCPU-minutes."]}}